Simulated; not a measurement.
{"formula": "Rh3PdPt12", "space_group": "P4/mmm", "property": "Bader charges", "method": {"name": "r²SCAN, with Bader's analysis of the density", "program": "our DFT code", "known_error": "In our tests on over 100 crystals, our DFT code's and VASP's mean charges of an element differed by 0.01 e in the median, and by about 0.3 e at most, in perchlorates, where our DFT code's match a calculation with all the electrons."}, "notes": ["A Bader charge is not an oxidation state: in a salt it's usually smaller, and in an alloy it also counts how the atoms share the space.", "Our own script averages the atoms' charges, and gives any maximum of the density on a bond between two like atoms of a non-metal or metalloid to those atoms.", "Electrons between the atoms, as in an electride, count as an atom's unless the density has a maximum there.", "The values leave out spin–orbit coupling.", "The remaining notes are on the crystal's structure and ground state.", "r²SCAN can give a metal moments that are too large, or that the real one lacks, and can choose the wrong order."], "caution": "The crystal's structure or ground state is in some doubt; see the notes after the results.", "values": {"mean_charges_e": {"Rh": 0.3, "Pd": 0.17, "Pt": -0.09}, "mean_basin_volumes_Å3": {"Rh": 13.4, "Pd": 13.6, "Pt": 15.6}}, "structure": {"cell": {"a": 3.915, "c": 15.68}, "sites": [["Rh", "1a", 0, 0, 0], ["Rh", "2g", 0, 0, 0.2488], ["Pd", "1b", 0, 0, 0.5], ["Pt", "1c", 0.5, 0.5, 0], ["Pt", "1d", 0.5, 0.5, 0.5], ["Pt", "2h", 0.5, 0.5, 0.249], ["Pt", "4i", 0, 0.5, 0.1245], ["Pt", "4i", 0, 0.5, 0.3729]], "relaxed_in": "r²SCAN", "starting_structure": "a calculated one from the Alexandria database"}, "ground_state": {"method": "r²SCAN", "program": "our DFT code", "energy_above_hull_meV_per_atom": 6, "magnetic_order": "ferromagnetic"}, "notes_on_the_results": {"notes": ["The remaining notes are on the crystal's structure and ground state.", "The ground state leaves out spin–orbit coupling, which is strong on Rh, and can change or remove the moments, and with them the order and any gap."]}, "run_times": {"this_property": ["Our DFT code, r²SCAN single point with Bader charges (16 atoms, 864 k-points, spin-polarised): 2.4 min on 16 vCPUs (Intel Xeon)."]}}